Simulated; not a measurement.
{"material": "amorphous MgO on AlGaAs₂", "family": "amorphous insulators on silicon, germanium and other cubic channels", "design": {"channel": "AlGaAs2", "host": "Mg", "guest": null, "share": 0.1, "nitrogen": 0}, "what": "one periodic stack of amorphous MgO and AlGaAs₂(001), with two interfaces", "formula": "Al24Ga24Mg83As40O95", "method": "A stack is periodic, with two abrupt interfaces on AlGaAs₂(001), and has no native oxide, interlayer, hydrogen or fixed charge. Both of the channel's faces end in Al and Ga. The insulator has just enough extra anions to take the electrons of the faces' cut bonds. The channel is an unstrained, ordered cell of eight atoms, and not a random alloy. The insulator was melted and quenched between the faces by the learned potential PET-MAD, with every mass set to 25 u, under restraints that keep the channel whole, its back bonds free of anions, the anions apart and the film unpolarised. Then r²SCAN relaxed it for up to about eight steps at one k-point, with the channel's inner planes held, and lined up the two sides by the potentials at their atoms. The insulator's edges are medians over 6 cells of the glass alone, which PET-MAD quenched and r²SCAN relaxed. They are from PBE0 with 1/ε∞ of exact exchange, in one snapshot of PET-MAD's zero-point and 300 K vibrations. The channel's edges are HSE06's at r²SCAN's lattice, with the valence edge raised as spin–orbit coupling raises r²SCAN's. The code is our DFT code, but for the channel's lattice and spin–orbit shift and the glass's ε∞, which are VASP's.", "check_against_measurements": {"summary": "This method failed its check, against internal photoemission from one group on 12 channels and photoemission from seven groups on silicon. Between channels, a change in the insulator's conduction edge over the channel's valence edge was 0.68 eV off (root mean square), where 0.5 was allowed and predicting no change gives 0.70. A change of insulator was 0.69 eV off for electrons, against 0.64, and 0.87 for holes, against 0.92. Without silica, both were about twice as far off as predicting no change. Against internal photoemission, the conduction edges of insulators other than silica lay 0.5 eV too low on silicon, on average, and 0.5 eV too high on germanium. Barriers for holes were 0.7 eV too high on average, and Al₂O₃'s and HfO₂'s on silicon 0.9 to 2.3 eV too high. Nine of the alloy channels weren't compared, SiGe among them. The channel's gap, which the barrier for electrons subtracts, is unchecked, as are the density, the permittivity and the bonds.", "properties": {}}, "caveats": ["The potential feels no long-range field, and it sets where the ions near the interface end up, and so the interface's dipole. Melting eight pairs again in r²SCAN moved their mean barriers by up to 0.7 eV, and the standard errors leave that out.", "A stack has a gap if r²SCAN gives it over 0.3 eV at its one k-point. The others are averaged in, and the mean is unsound if they are the majority.", "By our own rule, a cell is partly crystallised if its cations' strongest Bragg peak is over half a perfect crystal's. Glassy ones have 0.15 to 0.4 of it, and some lie between.", "The hybrid's gaps of these glasses can miss those of real films by about 2 eV either way. Silica's is 9.9 eV against a measured 8.9 (Afanas'ev and Stesmans, 2000)."], "this_stack": {"electron_barrier_ev": 0.425, "hole_barrier_ev": 3.5, "r2scan_gap_at_one_k_point_ev": 1.83}, "mean_of_all_stacks": {"electron_barrier_ev": 0.803, "hole_barrier_ev": 3.122, "percent_with_a_gap": 100.0}, "partly_crystallised": false, "strongest_bragg_peak_of_the_cations": 0.224, "mean_atom_of_the_channel_faces": {"bonds_to_insulator_anions": 2.062, "bonds_to_insulator_cations": 0.625, "bonds_along_the_face": 0.0, "share_with_under_four_bonds": 0.0}, "largest_force_left_ev_angstrom": 0.081, "quench_ps": 14.4, "structure_from_learned_potential": {"lattice_angstrom": [[11.347, 0.0, 0.0], [0.0, 11.347, 0.0], [0.0, 0.0, 32.55]], "sites_fractional": [["Al", 0.9875, 0.9763, 0.4553], ["Ga", 0.2632, 0.2909, 0.4344], ["Al", 0.0263, 0.5284, 0.4395], ["Ga", 0.2466, 0.7272, 0.4338], ["Al", 0.5303, 0.0498, 0.4436], ["Ga", 0.7534, 0.2322, 0.4346], ["Al", 0.5039, 0.4599, 0.4346], ["Ga", 0.7636, 0.7782, 0.4352], ["As", 0.1215, 0.3904, 0.3904], ["As", 0.3743, 0.1325, 0.3971], ["As", 0.1233, 0.8752, 0.3961], ["As", 0.3957, 0.6214, 0.3943], ["As", 0.6372, 0.3637, 0.3889], ["As", 0.89, 0.1117, 0.3948], ["As", 0.627, 0.8993, 0.3949], ["As", 0.8745, 0.6284, 0.3962], ["Al", 0.9997, 0.2503, 0.3497], ["Ga", 0.2493, 0.9997, 0.3514], ["Al", 0.0026, 0.7527, 0.3501], ["Ga", 0.2571, 0.5069, 0.3483], ["Al", 0.4987, 0.2468, 0.3485], ["Ga", 0.7568, 0.0085, 0.3482], ["Al", 0.5062, 0.7594, 0.3503], ["Ga", 0.7535, 0.5035, 0.3489], ["As", 0.1246, 0.125, 0.305], ["As", 0.3754, 0.375, 0.305], ["As", 0.1246, 0.625, 0.305], ["As", 0.3754, 0.875, 0.305], ["As", 0.6246, 0.125, 0.305], ["As", 0.8754, 0.375, 0.305], ["As", 0.6246, 0.625, 0.305], ["As", 0.8754, 0.875, 0.305], ["Al", 0.0, 0.0, 0.2615], ["Ga", 0.25, 0.25, 0.2615], ["Al", 0.0, 0.5, 0.2615], ["Ga", 0.25, 0.75, 0.2615], ["Al", 0.5, 0.0, 0.2615], ["Ga", 0.75, 0.25, 0.2615], ["Al", 0.5, 0.5, 0.2615], ["Ga", 0.75, 0.75, 0.2615], ["As", 0.1246, 0.375, 0.2179], ["As", 0.3754, 0.125, 0.2179], ["As", 0.1246, 0.875, 0.2179], ["As", 0.3754, 0.625, 0.2179], ["As", 0.6246, 0.375, 0.2179], ["As", 0.8754, 0.125, 0.2179], ["As", 0.6246, 0.875, 0.2179], ["As", 0.8754, 0.625, 0.2179], ["Al", 0.0, 0.25, 0.1743], ["Ga", 0.25, 0.0, 0.1743], ["Al", 0.0, 0.75, 0.1743], ["Ga", 0.25, 0.5, 0.1743], ["Al", 0.5, 0.25, 0.1743], ["Ga", 0.75, 0.0, 0.1743], ["Al", 0.5, 0.75, 0.1743], ["Ga", 0.75, 0.5, 0.1743], ["As", 0.1246, 0.125, 0.1307], ["As", 0.3754, 0.375, 0.1307], ["As", 0.1246, 0.625, 0.1307], ["As", 0.3754, 0.875, 0.1307], ["As", 0.6246, 0.125, 0.1307], ["As", 0.8754, 0.375, 0.1307], ["As", 0.6246, 0.625, 0.1307], ["As", 0.8754, 0.875, 0.1307], ["Al", 0.0053, 0.9957, 0.0866], ["Ga", 0.252, 0.2542, 0.084], ["Al", 0.0004, 0.5001, 0.0858], ["Ga", 0.2555, 0.7489, 0.0863], ["Al", 0.4946, 0.0033, 0.0845], ["Ga", 0.7561, 0.2447, 0.0881], ["Al", 0.4957, 0.5005, 0.0869], ["Ga", 0.7448, 0.7575, 0.0873], ["As", 0.1209, 0.371, 0.0391], ["As", 0.3898, 0.1444, 0.0341], ["As", 0.1469, 0.8863, 0.0424], ["As", 0.3698, 0.6187, 0.0404], ["As", 0.6315, 0.3768, 0.048], ["As", 0.8772, 0.1155, 0.0432], ["As", 0.6071, 0.8678, 0.0414], ["As", 0.8879, 0.6486, 0.0456], ["Al", 0.0214, 0.2153, 0.9976], ["Ga", 0.2494, 0.0319, 0.9928], ["Al", 0.0367, 0.7515, 0.9997], ["Ga", 0.2243, 0.5175, 0.9947], ["Al", 0.5514, 0.2557, 0.9922], ["Ga", 0.7283, 0.0051, 0.0028], ["Al", 0.5154, 0.7109, 0.9944], ["Ga", 0.7464, 0.5268, 0.0127], ["O", 0.9515, 0.2815, 0.9561], ["Mg", 0.4283, 0.7447, 0.8222], ["Mg", 0.9382, 0.895, 0.7433], ["Mg", 0.2647, 0.2054, 0.6579], ["O", 0.5294, 0.4203, 0.6087], ["Mg", 0.0538, 0.3062, 0.5944], ["O", 0.7023, 0.7957, 0.561], ["O", 0.4394, 0.2891, 0.5301], ["Mg", 0.0518, 0.9858, 0.642], ["Mg", 0.6806, 0.1346, 0.5893], ["O", 0.1796, 0.2495, 0.4798], ["Mg", 0.164, 0.5509, 0.7726], ["O", 0.9175, 0.7202, 0.8852], ["O", 0.2303, 0.7169, 0.8979], ["O", 0.2592, 0.6228, 0.7274], ["O", 0.1731, 0.4527, 0.8239], ["Mg", 0.773, 0.1566, 0.7577], ["Mg", 0.844, 0.1641, 0.5271], ["Mg", 0.0921, 0.9713, 0.9312], ["Mg", 0.0627, 0.7858, 0.5964], ["O", 0.5627, 0.9949, 0.7023], ["Mg", 0.8437, 0.7147, 0.6727], ["O", 0.9533, 0.0977, 0.4854], ["Mg", 0.9362, 0.1855, 0.6698], ["Mg", 0.7776, 0.2907, 0.8532], ["O", 0.1111, 0.9373, 0.4883], ["O", 0.0758, 0.5116, 0.8981], ["Mg", 0.4874, 0.791, 0.4913], ["O", 0.3095, 0.035, 0.642], ["Mg", 0.3072, 0.6994, 0.5478], ["O", 0.7478, 0.5287, 0.5548], ["O", 0.4489, 0.2145, 0.6685], ["Mg", 0.272, 0.2732, 0.7489], ["O", 0.5213, 0.1014, 0.888], ["O", 0.9635, 0.0074, 0.893], ["Mg", 0.7769, 0.4662, 0.7869], ["O", 0.7937, 0.5524, 0.6431], ["Mg", 0.4868, 0.1376, 0.7237], ["O", 0.119, 0.9266, 0.7342], ["O", 0.1572, 0.8268, 0.6498], ["O", 0.7835, 0.1939, 0.9032], ["O", 0.1037, 0.6243, 0.9795], ["Mg", 0.1226, 0.6943, 0.6891], ["O", 0.0063, 0.2234, 0.5465], ["O", 0.5774, 0.4682, 0.4828], ["Mg", 0.6147, 0.9244, 0.756], ["O", 0.1221, 0.2211, 0.7744], ["Mg", 0.1993, 0.3748, 0.9039], ["Mg", 0.3217, 0.7692, 0.6329], ["O", 0.2737, 0.9866, 0.9349], ["Mg", 0.2528, 0.2812, 0.5333], ["Mg", 0.6696, 0.6587, 0.7596], ["Mg", 0.0098, 0.2685, 0.4832], ["Mg", 0.9236, 0.6002, 0.748], ["O", 0.0121, 0.8277, 0.9534], ["O", 0.5376, 0.7664, 0.7724], ["O", 0.6158, 0.5197, 0.7906], ["O", 0.6282, 0.6116, 0.984], ["Mg", 0.0712, 0.7751, 0.4966], ["Mg", 0.3392, 0.41, 0.8287], ["Mg", 0.5556, 0.3425, 0.6636], ["O", 0.3169, 0.1021, 0.7393], ["Mg", 0.5922, 0.1861, 0.8115], ["Mg", 0.3517, 0.0046, 0.791], ["Mg", 0.6421, 0.6057, 0.5143], ["Mg", 0.5638, 0.51, 0.8458], ["O", 0.0887, 0.9608, 0.5835], ["O", 0.2732, 0.0802, 0.5362], ["O", 0.7157, 0.2954, 0.6484], ["O", 0.4668, 0.9785, 0.4876], ["O", 0.6582, 0.1475, 0.9786], ["Mg", 0.5642, 0.9687, 0.8502], ["Mg", 0.2598, 0.939, 0.6895], ["O", 0.7937, 0.4532, 0.9643], ["Mg", 0.7303, 0.0059, 0.6807], ["Mg", 0.098, 0.425, 0.6853], ["O", 0.8763, 0.029, 0.6473], ["Mg", 0.8687, 0.8685, 0.9161], ["O", 0.76, 0.1349, 0.818], ["O", 0.8854, 0.8567, 0.4704], ["O", 0.8882, 0.3548, 0.8075], ["Mg", 0.9874, 0.321, 0.7616], ["Mg", 0.7014, 0.3993, 0.5975], ["O", 0.3364, 0.2879, 0.8764], ["Mg", 0.8536, 0.999, 0.8409], ["O", 0.8465, 0.4394, 0.8805], ["O", 0.4757, 0.6375, 0.5336], ["O", 0.0739, 0.2665, 0.877], ["O", 0.04, 0.4756, 0.7396], ["O", 0.596, 0.3346, 0.8471], ["Mg", 0.4461, 0.1104, 0.5313], ["Mg", 0.0059, 0.4119, 0.8499], ["Mg", 0.4826, 0.0578, 0.6425], ["O", 0.6896, 0.7381, 0.7028], ["Mg", 0.0817, 0.064, 0.5327], ["O", 0.108, 0.1049, 0.9743], ["O", 0.8134, 0.2981, 0.4831], ["Mg", 0.8705, 0.4226, 0.5296], ["Mg", 0.8032, 0.917, 0.6011], ["O", 0.776, 0.0244, 0.5534], ["O", 0.1184, 0.6413, 0.4602], ["O", 0.4687, 0.8391, 0.8695], ["Mg", 0.8061, 0.6002, 0.8667], ["Mg", 0.3607, 0.6053, 0.9143], ["O", 0.6065, 0.2399, 0.7532], ["O", 0.3135, 0.783, 0.4846], ["O", 0.9627, 0.7355, 0.7147], ["O", 0.5093, 0.1253, 0.5869], ["Mg", 0.3426, 0.1022, 0.8869], ["O", 0.8788, 0.2478, 0.7221], ["O", 0.7471, 0.9335, 0.9532], ["Mg", 0.351, 0.4809, 0.712], ["Mg", 0.5565, 0.8338, 0.5887], ["Mg", 0.6022, 0.775, 0.9021], ["Mg", 0.2831, 0.9576, 0.4907], ["Mg", 0.6245, 0.3057, 0.5064], ["Mg", 0.4105, 0.4605, 0.5109], ["O", 0.58, 0.6923, 0.6273], ["O", 0.6597, 0.7546, 0.4802], ["O", 0.9628, 0.8999, 0.8037], ["O", 0.3957, 0.5687, 0.8522], ["O", 0.8342, 0.6316, 0.8019], ["O", 0.011, 0.4638, 0.5707], ["O", 0.3125, 0.8341, 0.7883], ["Mg", 0.7544, 0.6641, 0.5942], ["Mg", 0.0681, 0.6807, 0.9206], ["O", 0.6429, 0.6073, 0.8882], ["O", 0.7269, 0.2745, 0.5566], ["O", 0.1037, 0.5622, 0.6485], ["Mg", 0.3449, 0.8411, 0.9124], ["O", 0.3799, 0.8485, 0.58], ["Mg", 0.267, 0.9844, 0.5872], ["Mg", 0.5085, 0.2755, 0.8943], ["O", 0.9931, 0.4546, 0.4854], ["O", 0.8933, 0.7671, 0.6166], ["Mg", 0.6472, 0.5024, 0.9369], ["Mg", 0.7588, 0.8849, 0.5152], ["O", 0.7155, 0.9132, 0.8737], ["Mg", 0.4834, 0.5805, 0.5949], ["Mg", 0.9397, 0.4451, 0.9315], ["Mg", 0.1409, 0.8497, 0.7896], ["O", 0.101, 0.1251, 0.6755], ["O", 0.3765, 0.3934, 0.7697], ["O", 0.2461, 0.3498, 0.6958], ["Mg", 0.77, 0.2787, 0.9547], ["O", 0.2565, 0.4699, 0.5382], ["O", 0.2396, 0.3033, 0.6014], ["Mg", 0.1038, 0.5349, 0.5245], ["O", 0.6212, 0.1612, 0.4648], ["O", 0.6371, 0.9471, 0.6294], ["O", 0.5249, 0.0287, 0.7957], ["Mg", 0.9558, 0.1751, 0.9068], ["O", 0.4591, 0.7373, 0.9445], ["O", 0.5224, 0.4786, 0.7001], ["Mg", 0.1816, 0.6059, 0.8539], ["O", 0.1217, 0.7017, 0.5472], ["O", 0.7803, 0.5136, 0.728], ["O", 0.7844, 0.9855, 0.7383], ["O", 0.3725, 0.4007, 0.4529], ["Mg", 0.1567, 0.1903, 0.8325], ["O", 0.5668, 0.3426, 0.9466], ["Mg", 0.378, 0.7502, 0.7403], ["Mg", 0.6815, 0.0597, 0.9167], ["Mg", 0.9548, 0.5162, 0.6231], ["Mg", 0.2152, 0.4924, 0.6001], ["Mg", 0.5456, 0.4031, 0.7553], ["Mg", 0.5627, 0.8274, 0.674], ["Mg", 0.1331, 0.0943, 0.7344], ["Mg", 0.819, 0.3869, 0.6864], ["O", 0.3906, 0.817, 0.6856], ["Mg", 0.6417, 0.5859, 0.675], ["O", 0.3227, 0.6209, 0.6054], ["O", 0.102, 0.6841, 0.8068], ["O", 0.2909, 0.4738, 0.9451], ["O", 0.2605, 0.059, 0.8376], ["Mg", 0.9496, 0.7439, 0.8266], ["O", 0.9738, 0.3493, 0.6489], ["Mg", 0.432, 0.2853, 0.592]]}, "structure_after_r2scan": {"lattice_angstrom": [[11.347, 0.0, 0.0], [0.0, 11.347, 0.0], [0.0, 0.0, 32.55]], "sites_fractional": [["Al", 0.9728, 0.9627, 0.4567], ["Ga", 0.256, 0.2821, 0.4342], ["Al", 0.0214, 0.5222, 0.4399], ["Ga", 0.2418, 0.7209, 0.4301], ["Al", 0.5242, 0.042, 0.4434], ["Ga", 0.7494, 0.2254, 0.435], ["Al", 0.496, 0.4526, 0.4356], ["Ga", 0.7477, 0.7731, 0.4352], ["As", 0.1172, 0.386, 0.3905], ["As", 0.3709, 0.1286, 0.3967], ["As", 0.1198, 0.8732, 0.3959], ["As", 0.3951, 0.6167, 0.3941], ["As", 0.6347, 0.3611, 0.3902], ["As", 0.8874, 0.108, 0.3951], ["As", 0.6199, 0.8959, 0.3937], ["As", 0.8681, 0.6258, 0.3973], ["Al", 0.9963, 0.247, 0.3499], ["Ga", 0.2471, 0.9975, 0.3511], ["Al", 0.998, 0.7489, 0.3506], ["Ga", 0.2532, 0.5025, 0.3485], ["Al", 0.4974, 0.2452, 0.349], ["Ga", 0.7544, 0.0058, 0.3484], ["Al", 0.5038, 0.7565, 0.3499], ["Ga", 0.7513, 0.5007, 0.3495], ["As", 0.1246, 0.125, 0.305], ["As", 0.3754, 0.375, 0.305], ["As", 0.1246, 0.625, 0.305], ["As", 0.3754, 0.875, 0.305], ["As", 0.6246, 0.125, 0.305], ["As", 0.8754, 0.375, 0.305], ["As", 0.6246, 0.625, 0.305], ["As", 0.8754, 0.875, 0.305], ["Al", 0.0, 0.0, 0.2615], ["Ga", 0.25, 0.25, 0.2615], ["Al", 0.0, 0.5, 0.2615], ["Ga", 0.25, 0.75, 0.2615], ["Al", 0.5, 0.0, 0.2615], ["Ga", 0.75, 0.25, 0.2615], ["Al", 0.5, 0.5, 0.2615], ["Ga", 0.75, 0.75, 0.2615], ["As", 0.1246, 0.375, 0.2179], ["As", 0.3754, 0.125, 0.2179], ["As", 0.1246, 0.875, 0.2179], ["As", 0.3754, 0.625, 0.2179], ["As", 0.6246, 0.375, 0.2179], ["As", 0.8754, 0.125, 0.2179], ["As", 0.6246, 0.875, 0.2179], ["As", 0.8754, 0.625, 0.2179], ["Al", 0.0, 0.25, 0.1743], ["Ga", 0.25, 0.0, 0.1743], ["Al", 0.0, 0.75, 0.1743], ["Ga", 0.25, 0.5, 0.1743], ["Al", 0.5, 0.25, 0.1743], ["Ga", 0.75, 0.0, 0.1743], ["Al", 0.5, 0.75, 0.1743], ["Ga", 0.75, 0.5, 0.1743], ["As", 0.1246, 0.125, 0.1307], ["As", 0.3754, 0.375, 0.1307], ["As", 0.1246, 0.625, 0.1307], ["As", 0.3754, 0.875, 0.1307], ["As", 0.6246, 0.125, 0.1307], ["As", 0.8754, 0.375, 0.1307], ["As", 0.6246, 0.625, 0.1307], ["As", 0.8754, 0.875, 0.1307], ["Al", 0.0051, 0.9952, 0.0866], ["Ga", 0.2514, 0.2527, 0.0842], ["Al", 0.9998, 0.4991, 0.0857], ["Ga", 0.2553, 0.748, 0.0864], ["Al", 0.4943, 0.0018, 0.0842], ["Ga", 0.755, 0.2457, 0.0884], ["Al", 0.4953, 0.5003, 0.0868], ["Ga", 0.7441, 0.7569, 0.0872], ["As", 0.1171, 0.3659, 0.0393], ["As", 0.3851, 0.1404, 0.034], ["As", 0.1429, 0.8819, 0.0419], ["As", 0.3657, 0.6148, 0.0403], ["As", 0.6288, 0.3743, 0.0477], ["As", 0.8748, 0.1149, 0.0441], ["As", 0.6046, 0.8637, 0.0411], ["As", 0.8854, 0.6456, 0.0451], ["Al", 0.0168, 0.2105, 0.9976], ["Ga", 0.243, 0.0254, 0.9928], ["Al", 0.0334, 0.7447, 0.9993], ["Ga", 0.2198, 0.5104, 0.9948], ["Al", 0.5459, 0.2493, 0.9931], ["Ga", 0.7282, 0.0028, 0.0043], ["Al", 0.5106, 0.7059, 0.9943], ["Ga", 0.7441, 0.5234, 0.012], ["O", 0.9446, 0.2741, 0.9563], ["Mg", 0.4161, 0.7302, 0.8231], ["Mg", 0.9257, 0.8725, 0.7436], ["Mg", 0.2556, 0.1823, 0.6589], ["O", 0.5232, 0.3978, 0.609], ["Mg", 0.044, 0.2888, 0.5954], ["O", 0.6938, 0.7826, 0.5615], ["O", 0.4298, 0.2684, 0.5308], ["Mg", 0.0428, 0.9597, 0.6437], ["Mg", 0.6784, 0.1341, 0.5935], ["O", 0.1753, 0.2321, 0.4792], ["Mg", 0.1511, 0.5306, 0.7728], ["O", 0.9069, 0.7043, 0.8856], ["O", 0.2235, 0.7048, 0.8969], ["O", 0.2505, 0.5997, 0.7283], ["O", 0.1639, 0.4346, 0.8235], ["Mg", 0.7626, 0.1349, 0.7582], ["Mg", 0.8369, 0.1522, 0.5282], ["Mg", 0.0859, 0.9623, 0.9314], ["Mg", 0.0533, 0.7626, 0.5975], ["O", 0.5517, 0.9766, 0.704], ["Mg", 0.8325, 0.6953, 0.6731], ["O", 0.9435, 0.0859, 0.4864], ["Mg", 0.9287, 0.1596, 0.67], ["Mg", 0.7694, 0.2744, 0.8536], ["O", 0.0978, 0.9231, 0.4891], ["O", 0.071, 0.4978, 0.8981], ["Mg", 0.4709, 0.7798, 0.4913], ["O", 0.3014, 0.0121, 0.6428], ["Mg", 0.305, 0.6766, 0.5537], ["O", 0.7332, 0.5172, 0.5539], ["O", 0.4387, 0.1932, 0.6687], ["Mg", 0.2574, 0.2499, 0.7511], ["O", 0.5138, 0.0872, 0.8905], ["O", 0.9586, 0.9965, 0.8918], ["Mg", 0.7635, 0.4449, 0.7866], ["O", 0.7803, 0.5237, 0.6418], ["Mg", 0.4745, 0.1194, 0.7241], ["O", 0.1056, 0.9045, 0.7341], ["O", 0.1484, 0.8025, 0.6509], ["O", 0.7755, 0.1823, 0.9043], ["O", 0.1012, 0.618, 0.9795], ["Mg", 0.1126, 0.6705, 0.6898], ["O", 0.0091, 0.2039, 0.5472], ["O", 0.5658, 0.4536, 0.4844], ["Mg", 0.6011, 0.9096, 0.7578], ["O", 0.106, 0.195, 0.7753], ["Mg", 0.192, 0.3593, 0.9051], ["Mg", 0.3135, 0.747, 0.6357], ["O", 0.2672, 0.9769, 0.9354], ["Mg", 0.2388, 0.2546, 0.5351], ["Mg", 0.6606, 0.6452, 0.7623], ["Mg", 0.0053, 0.2539, 0.4839], ["Mg", 0.91, 0.5753, 0.7471], ["O", 0.0085, 0.8181, 0.9525], ["O", 0.5274, 0.7506, 0.7738], ["O", 0.6033, 0.5024, 0.7901], ["O", 0.6245, 0.6081, 0.9839], ["Mg", 0.1182, 0.7591, 0.4989], ["Mg", 0.3279, 0.3885, 0.8295], ["Mg", 0.5479, 0.3182, 0.6635], ["O", 0.3037, 0.0794, 0.7394], ["Mg", 0.5827, 0.1714, 0.8114], ["Mg", 0.3402, 0.9864, 0.7924], ["Mg", 0.628, 0.5955, 0.5142], ["Mg", 0.5513, 0.4932, 0.8454], ["O", 0.0789, 0.9363, 0.5846], ["O", 0.2647, 0.0618, 0.5378], ["O", 0.7058, 0.2622, 0.646], ["O", 0.4564, 0.9697, 0.4864], ["O", 0.653, 0.1417, 0.9801], ["Mg", 0.556, 0.9571, 0.852], ["Mg", 0.2537, 0.9197, 0.6914], ["O", 0.7871, 0.4486, 0.9633], ["Mg", 0.7191, 0.9854, 0.6822], ["Mg", 0.0868, 0.4004, 0.6858], ["O", 0.8668, 0.0032, 0.6492], ["Mg", 0.8627, 0.8566, 0.9165], ["O", 0.7494, 0.1165, 0.8188], ["O", 0.855, 0.8609, 0.4681], ["O", 0.878, 0.3364, 0.8074], ["Mg", 0.9751, 0.2992, 0.7616], ["Mg", 0.6967, 0.388, 0.5983], ["O", 0.3326, 0.2756, 0.8792], ["Mg", 0.8445, 0.9815, 0.8412], ["O", 0.8408, 0.4241, 0.8799], ["O", 0.4642, 0.6247, 0.5349], ["O", 0.0661, 0.25, 0.8773], ["O", 0.0293, 0.4534, 0.7396], ["O", 0.5883, 0.3185, 0.8471], ["Mg", 0.4395, 0.0912, 0.5335], ["Mg", 0.9993, 0.3953, 0.8495], ["Mg", 0.475, 0.0357, 0.6431], ["O", 0.6817, 0.7142, 0.7044], ["Mg", 0.067, 0.0413, 0.5348], ["O", 0.1028, 0.0997, 0.9739], ["O", 0.8095, 0.2886, 0.4837], ["Mg", 0.8556, 0.4134, 0.528], ["Mg", 0.7901, 0.8995, 0.6021], ["O", 0.7681, 0.0149, 0.5561], ["O", 0.1194, 0.6325, 0.4574], ["O", 0.4595, 0.8259, 0.8691], ["Mg", 0.7952, 0.5831, 0.8671], ["Mg", 0.3517, 0.5934, 0.9144], ["O", 0.5984, 0.2203, 0.7528], ["O", 0.2958, 0.7789, 0.4842], ["O", 0.952, 0.7114, 0.7148], ["O", 0.5071, 0.1074, 0.5883], ["Mg", 0.3343, 0.0932, 0.888], ["O", 0.8698, 0.2213, 0.722], ["O", 0.7534, 0.9325, 0.9551], ["Mg", 0.3404, 0.4554, 0.7127], ["Mg", 0.5479, 0.8118, 0.5906], ["Mg", 0.5917, 0.7593, 0.9007], ["Mg", 0.2707, 0.9588, 0.4876], ["Mg", 0.616, 0.2921, 0.5073], ["Mg", 0.397, 0.4369, 0.5116], ["O", 0.576, 0.67, 0.6283], ["O", 0.6413, 0.7436, 0.4795], ["O", 0.9519, 0.8806, 0.8041], ["O", 0.3831, 0.5523, 0.8521], ["O", 0.8207, 0.6136, 0.801], ["O", 0.9905, 0.443, 0.5709], ["O", 0.3006, 0.8161, 0.7882], ["Mg", 0.7444, 0.6473, 0.5942], ["Mg", 0.0626, 0.6689, 0.9201], ["O", 0.631, 0.5916, 0.8876], ["O", 0.7231, 0.2656, 0.5565], ["O", 0.0952, 0.5372, 0.6489], ["Mg", 0.3362, 0.8304, 0.912], ["O", 0.3712, 0.8263, 0.5827], ["Mg", 0.257, 0.9615, 0.5882], ["Mg", 0.5039, 0.2619, 0.8954], ["O", 0.9883, 0.4461, 0.4853], ["O", 0.8836, 0.7444, 0.6174], ["Mg", 0.636, 0.4941, 0.9383], ["Mg", 0.7439, 0.8775, 0.5161], ["O", 0.7063, 0.8966, 0.8759], ["Mg", 0.48, 0.5583, 0.5968], ["Mg", 0.933, 0.4353, 0.9308], ["Mg", 0.1293, 0.8274, 0.7889], ["O", 0.0923, 0.1017, 0.6754], ["O", 0.3684, 0.3659, 0.7708], ["O", 0.2336, 0.325, 0.6975], ["Mg", 0.7623, 0.2725, 0.9548], ["O", 0.2462, 0.4466, 0.541], ["O", 0.2306, 0.2822, 0.6034], ["Mg", 0.0936, 0.5134, 0.5283], ["O", 0.618, 0.151, 0.4643], ["O", 0.6269, 0.9202, 0.6323], ["O", 0.5126, 0.0144, 0.7973], ["Mg", 0.9467, 0.1631, 0.9081], ["O", 0.4523, 0.7268, 0.9442], ["O", 0.5118, 0.454, 0.6998], ["Mg", 0.1759, 0.588, 0.8537], ["O", 0.125, 0.6783, 0.5503], ["O", 0.7701, 0.4842, 0.7269], ["O", 0.7723, 0.9632, 0.7398], ["O", 0.3631, 0.3939, 0.4525], ["Mg", 0.1298, 0.1559, 0.8332], ["O", 0.5614, 0.3339, 0.947], ["Mg", 0.3685, 0.7279, 0.7414], ["Mg", 0.6749, 0.0488, 0.9187], ["Mg", 0.9446, 0.4946, 0.6241], ["Mg", 0.2148, 0.4681, 0.6035], ["Mg", 0.5359, 0.3826, 0.7553], ["Mg", 0.5551, 0.8052, 0.6759], ["Mg", 0.1194, 0.0719, 0.7342], ["Mg", 0.8076, 0.357, 0.6858], ["O", 0.3833, 0.7959, 0.6875], ["Mg", 0.6349, 0.5614, 0.6774], ["O", 0.3206, 0.5966, 0.6094], ["O", 0.0909, 0.6641, 0.8069], ["O", 0.2844, 0.4621, 0.9455], ["O", 0.2519, 0.0429, 0.8394], ["Mg", 0.9387, 0.7239, 0.8264], ["O", 0.9626, 0.326, 0.6496], ["Mg", 0.4233, 0.264, 0.5932]]}, "definitions": "The barrier for holes is the channel's valence edge less the insulator's, and that for electrons is the insulator's conduction edge less the channel's. By our own rule, the glass's valence edge passes over one filled level for every 20 anions, which in oxides usually puts it 0.2 to 0.7 eV under the highest, and with nitrogen can put it further. Its conduction edge passes over up to as many empty levels that are spread over fewer than ten atoms.", "run_times": ["r²SCAN and HSE06 on the channel's crystal in our DFT code (8 atoms): 41 s on 16 vCPUs (AMD EPYC).", "melt, quench and vibrations of the glass with PET-MAD, 6 runs (132 atoms): 2,167 to 2,276 s each on 4 vCPUs (AMD EPYC).", "r²SCAN relaxation of the glass in our DFT code, 6 runs (132 atoms): 111 to 925 s each on 16 vCPUs (AMD EPYC, Intel Xeon).", "levels of the glass in our DFT code, once with HSE06 and twice with dielectric-dependent PBE0, 6 runs (132 atoms): 323 to 548 s each on 16 vCPUs (AMD EPYC).", "melt and quench of the insulator on the channel with PET-MAD, 10 runs (266 atoms): 549 to 1,612 s each on 16 vCPUs (AMD EPYC, Intel Xeon).", "r²SCAN relaxation of the stack in our DFT code, 10 runs (266 atoms): 168 to 747 s each on 16 vCPUs (AMD EPYC, Intel Xeon)."]}